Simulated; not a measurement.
{"formula": "NaDy(SO4)2·H2O", "space_group": "P3_121", "property": "band gap under pressure", "method": {"name": "r²SCAN, from cells of slightly less and more volume with the shape and atoms relaxed, at 0 K", "program": "our DFT code", "known_error": "In our tests of r²SCAN on nine mostly stiff crystals without moments, the gap's dE/d ln V was on average 1.0 eV from the measured one and its dE/dP 7 meV per GPa, though a soft crystal's error per GPa can be many times that; none of those tests used our PAW files with 4f in the core."}, "notes": ["With 4f held in the core, the band edges are those of the other electrons, and the real crystal may have a 4f level between them.", "The remaining notes are on the crystal's structure and ground state.", "Dy is calculated as trivalent, with its 4f electrons held in the core, so their moment and levels are left out. Its PAW file is pslibrary's, regenerated with an added f projector that was set by agreement with VASP.", "The gap in r²SCAN is usually too narrow, but the 4f levels that are left out, above all Pr's and Tb's, can really lie inside a wide gap, and make the real one narrower still."], "caution": "Some of these results are doubtful; see the notes after them.", "values": {"gap_slope_with_pressure_meV_per_GPa": 77.2, "gap_slope_with_log_volume_eV": -4.97, "least_direct_gap_slope_with_log_volume_eV": -5.0, "hydrostatic_bulk_modulus_GPa": 64.4}, "structure": {"cell": {"a": 6.827, "c": 12.661}, "sites": [["Na", "3a", 0.4739, 0, "1/3"], ["Dy", "3b", 0.4374, 0, "5/6"], ["H", "6c", 0.0406, 0.9503, 0.5442], ["S", "6c", 0.0142, 0.4572, 0.4069], ["O", "3b", 0.089, 0, "5/6"], ["O", "6c", 0.1254, 0.3839, -0.0043], ["O", "6c", 0.1331, 0.6496, 0.3332], ["O", "6c", 0.1284, 0.6214, 0.8508], ["O", "6c", 0.1736, 0.4148, 0.4677]], "relaxed_in": "r²SCAN", "starting_structure": "a calculated one from the Materials Project"}, "ground_state": {"method": "r²SCAN", "program": "our DFT code", "energy_above_hull_meV_per_atom": 0, "band_gap_eV": 6.69, "magnetic_order_without_4f_moments": "none"}, "notes_on_the_results": {"notes": ["With 2% less and more volume (steps of 0.02 in ln V), and the shape and atoms relaxed, the pressure changes by +1.36 and −1.22 GPa, which is a bulk modulus of 64.4 GPa. Each 1% of volume changes a by 0.34% and c by 0.32%.", "The r²SCAN gap changes by +97 meV when squeezed and by −102 meV when stretched, so dE/d ln V is −4.97 eV and dE/dP is 77.2 meV per GPa.", "The least direct gap changes by +98 meV when squeezed and by −102 meV when stretched, so its dE/d ln V is −5.00 eV and its dE/dP is 77.6 meV per GPa.", "Its elastic constants didn't settle whether the structure is mechanically stable, and these results are for it with its symmetry kept."]}, "run_times": {"this_property": ["Our DFT code, r²SCAN relaxation in a fixed cell, 5 runs (45 atoms, 108 k-points): from 28 s (2 steps) to 74 s (7 steps) on 16 vCPUs, summing to 4.5 min.", "Our DFT code, r²SCAN single point with band energies, 3 runs (45 atoms, 36 k-points, bands at 43 k-points): 20 to 45 s each on 16 vCPUs (Intel Xeon), summing to 1.7 min.", "Together these used 99 vCPU-minutes."]}}